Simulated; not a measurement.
{"formula": "Ho2Cu2In", "space_group": "P4/mbm", "property": "Bader charges", "method": {"name": "r²SCAN, with Bader's analysis of the density", "program": "our DFT code", "known_error": "In our tests on ten compounds of lanthanides with 4f in the core, our DFT code's charge on the lanthanide was 0.03 to 0.08 e higher than VASP's, and no other element's differed by more."}, "notes": ["A Bader charge is not an oxidation state: in a salt it's usually smaller, and in an alloy it also counts how the atoms share the space.", "Our own script averages the atoms' charges, and gives any maximum of the density on a bond between two like atoms of a non-metal or metalloid to those atoms.", "Electrons between the atoms, as in an electride, count as an atom's unless the density has a maximum there.", "The remaining notes are on the crystal's structure and ground state.", "Ho is calculated as trivalent, with its 4f electrons held in the core, so their moment and levels are left out. Its PAW file is pslibrary's, regenerated with an added f projector that was set by agreement with VASP."], "values": {"mean_charges_e": {"Ho": 1.47, "Cu": -1.1, "In": -0.75}, "mean_basin_volumes_Å3": {"Ho": 17.1, "Cu": 20.2, "In": 28.0}}, "structure": {"cell": {"a": 7.451, "c": 3.692}, "sites": [["Ho", "4g", 0.1721, 0.6721, 0], ["Cu", "4h", 0.3799, 0.8799, 0.5], ["In", "2b", 0, 0, 0.5]], "relaxed_in": "r²SCAN", "starting_structure": "a calculated one from the Open Quantum Materials Database"}, "ground_state": {"method": "r²SCAN", "program": "our DFT code", "energy_above_hull_meV_per_atom": 0, "magnetic_order_without_4f_moments": "none"}, "run_times": {"this_property": ["Our DFT code, r²SCAN single point with Bader charges (10 atoms, 448 k-points): 35 s on 4 vCPUs (AMD EPYC)."]}}